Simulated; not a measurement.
{"formula": "Pd13In3", "space_group": "Amm2", "property": "electric field gradients and quadrupole couplings", "method": {"name": "r²SCAN", "program": "our DFT code", "known_error": "In our tests on 74 crystals, 83 quadrupole couplings of various elements lay typically 10% from the measured ones, and within 25% four times in five, though small ones can be far off."}, "notes": ["The gradients are for atoms at rest. Vzz is the tensor's principal value of largest size. A coupling is the size of eQVzz/h, for the isotope's tabulated quadrupole moment Q (Stone, IAEA, INDC(NDS)-0833, 2021). A site's number counts its element's sites in the structure's order.", "Spin–orbit coupling is left out, which can move the gradients at and beside In. In our tests it moved some heavy elements' by next to nothing, and Bi's in Bi₂Se₃ by over half."], "caution": "Some of these results are doubtful; see the notes after them.", "structure": {"cell": {"a": 8.144, "b": 7.598, "c": 8.142}, "sites": [["Pd", "2a", 0, 0, 0], ["Pd", "2a", 0, 0, 0.4926], ["Pd", "2b", 0.5, 0, 0.0019], ["Pd", "4c", 0.25, 0, 0.2373], ["Pd", "4d", 0, 0.2463, 0.2454], ["Pd", "4e", 0.5, 0.2291, 0.7339], ["Pd", "8f", 0.2507, 0.2429, 0.4957], ["In", "2b", 0.5, 0, 0.4596], ["In", "4c", 0.2378, 0, 0.757]], "relaxed_in": "r²SCAN", "starting_structure": "a calculated one from the Alexandria database"}, "values": {"sites": {"Pd1": {"Vzz_1e21_V_per_m2": 1.99, "asymmetry": 0.49, "isotope": "105Pd", "quadrupole_coupling_size_MHz": 31.7, "highest_NQR_line_MHz": 9.11}, "Pd2": {"Vzz_1e21_V_per_m2": 2.12, "asymmetry": 0.02, "isotope": "105Pd", "quadrupole_coupling_size_MHz": 33.8, "highest_NQR_line_MHz": 10.1}, "Pd3": {"Vzz_1e21_V_per_m2": -2.21, "asymmetry": 0.9, "isotope": "105Pd", "quadrupole_coupling_size_MHz": 35.3, "highest_NQR_line_MHz": 9.48}, "Pd4": {"Vzz_1e21_V_per_m2": 1.94, "asymmetry": 0.5, "isotope": "105Pd", "quadrupole_coupling_size_MHz": 31.0, "highest_NQR_line_MHz": 8.89}, "Pd5": {"Vzz_1e21_V_per_m2": 2.46, "asymmetry": 0.45, "isotope": "105Pd", "quadrupole_coupling_size_MHz": 39.2, "highest_NQR_line_MHz": 11.3}, "Pd6": {"Vzz_1e21_V_per_m2": 5.07, "asymmetry": 0.37, "isotope": "105Pd", "quadrupole_coupling_size_MHz": 80.9, "highest_NQR_line_MHz": 23.7}, "Pd7": {"Vzz_1e21_V_per_m2": 3.92, "asymmetry": 0.52, "isotope": "105Pd", "quadrupole_coupling_size_MHz": 62.5, "highest_NQR_line_MHz": 17.9}, "In1": {"Vzz_1e21_V_per_m2": 4.16, "asymmetry": 0.21, "Vzz_axis": "along c", "isotope": "115In", "quadrupole_coupling_size_MHz": 77.6, "highest_NQR_line_MHz": 12.9}, "In2": {"Vzz_1e21_V_per_m2": 3.21, "asymmetry": 0.28, "Vzz_axis": "at 86° to its shortest bond (to Pd)", "isotope": "115In", "quadrupole_coupling_size_MHz": 59.9, "highest_NQR_line_MHz": 9.92}}}, "ground_state": {"method": "r²SCAN", "program": "our DFT code", "energy_above_hull_meV_per_atom": 35, "magnetic_order": "none"}, "notes_on_the_results": {"notes": ["By Löwdin's projections, In1's p orbital along the axis of Vzz holds 0.66 electrons, and the two across it 0.70 each on average; In2's p orbital along the axis of Vzz holds 0.67 electrons, and the two across it 0.70 each on average. These counts move charge from anions to cations, so they compare only between sites with like neighbours, and to about 0.03 electron. In our tests an imbalance of under 0.2 electron followed the gradient poorly.", "The gradient at Pd1, Pd2, Pd3, Pd4, Pd5, Pd6 and Pd7 is what is left of large parts that cancel. In our repeats of gradients over 0.3 × 10²¹ V/m² that passed our other checks, our DFT code's and VASP's sizes differed by over a quarter at 3 of 36 sites of Pd and 12 of 55 of Pt.", "At Pd1, Pd2, Pd3, Pd4, Pd5, Pd6 and Pd7, a coarser mesh of k-points may change the gradient by up to a quarter, or by 0.04 × 10²¹ V/m² where it is small.", "Where the asymmetry is near 1, Vzz's sign and axis say little."]}, "run_times": {"this_property": ["Our DFT code, r²SCAN single point with electric field gradients, 2 runs (16 atoms): 36 s (392 k-points) and 50 s (784 k-points) on 16 vCPUs (AMD EPYC).", "Our DFT code, r²SCAN single point (16 atoms, 392 k-points): 50 s on 16 vCPUs (AMD EPYC).", "Together these used 36 vCPU-minutes."]}}